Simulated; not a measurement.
{"formula": "Ca5Ge3O11", "space_group": "P-1", "property": "Seebeck coefficient against doping and temperature", "of": {"carriers": "holes"}, "method": {"name": "Boltzmann equation at a constant relaxation time, on r²SCAN's bands with spin–orbit coupling", "program": "The DFT code and BoltzTraP2 26.3.1", "known_error": "In our only tests with gaps over 1 eV in r²SCAN, on three oxides and TiCoSb, whose gaps reach 2.2 eV, it fell short of all 14 measured coefficients, typically by a third. Our checks add no k-points between the lines that a note describes, so a value can occasionally be off by several times what they show, above all where many bands cross near an edge, as in a supercell."}, "notes": ["Each mass is that of one parabolic band with as many holes and the same conductivity or Seebeck coefficient.", "While one sign of carrier conducts, the coefficient depends on how the relaxation time changes with energy, and not on its length. The second set of values has scattering in proportion to the density of states, which in doped crystals missed measurements by more, nearly always falling short, and sometimes had the wrong sign.", "Doping only moves the Fermi level in the static crystal's bands, which is crude at 10²¹ per cm³. Phonon drag and polarons are left out, and whether the crystal can be so doped or so heated isn't calculated.", "The remaining notes are on the crystal's structure and ground state.", "The gap in r²SCAN is typically 20 to 30% too narrow, by our tests."], "caution": "Some of these results are doubtful; see the notes after them.", "structure": {"cell": {"a": 6.96, "b": 6.981, "c": 11.019, "alpha": 85.45, "beta": 84.47, "gamma": 77.53}, "sites": [["Ca", "2i", 0.0032, 0.0325, 0.2431], ["Ca", "2i", 0.0747, 0.4506, 0.7536], ["Ca", "2i", 0.2887, 0.7009, 0.0044], ["Ca", "2i", 0.318, 0.6743, 0.4931], ["Ca", "2i", 0.4596, 0.0947, 0.7681], ["Ge", "2i", 0.1939, 0.1828, 0.4636], ["Ge", "2i", 0.2059, 0.2142, 0.0159], ["Ge", "2i", 0.4542, 0.4263, 0.2675], ["O", "2i", 0.0107, 0.6859, 0.8946], ["O", "2i", 0.0251, 0.7118, 0.6051], ["O", "2i", 0.1319, 0.1533, 0.8766], ["O", "2i", 0.1645, 0.1579, 0.621], ["O", "2i", 0.248, 0.5779, 0.2117], ["O", "2i", 0.2834, 0.9664, 0.3873], ["O", "2i", 0.2924, 0.9941, 0.1025], ["O", "2i", 0.3658, 0.3414, 0.4237], ["O", "2i", 0.3742, 0.3612, 0.9633], ["O", "2i", 0.3991, 0.7788, 0.7956], ["O", "2i", 0.4085, 0.4274, 0.6696]], "relaxed_in": "r²SCAN", "starting_structure": "a measured one from the Crystallography Open Database"}, "values": {"net_doping_per_cm3": [1e+18, 1e+19, 1e+20, 1e+21], "seebeck_coefficient_microvolt_per_K": {"300 K": [687, 489, 292, 101], "600 K": [760, 562, 364, 170], "900 K": [802, 604, 406, 211]}, "seebeck_coefficient_with_scattering_by_density_of_states_microvolt_per_K": {"300 K": [647, 448, 250, 63], "600 K": [733, 535, 338, 149], "900 K": [782, 583, 385, 192]}, "seebeck_coefficient_by_axis_microvolt_per_K": {"best conducting": {"300 K": [681, 483, 285, 95], "600 K": [757, 559, 361, 169], "900 K": [800, 602, 404, 209]}, "second": {"300 K": [726, 527, 329, 128], "600 K": [771, 572, 374, 173], "900 K": [805, 606, 408, 210]}, "third": {"300 K": [723, 525, 331, 156], "600 K": [828, 629, 432, 243], "900 K": [930, 732, 534, 345]}}, "conductivity_over_relaxation_time_1e18_per_ohm_m_s": {"300 K": [0.0052, 0.052, 0.5, 3.5], "600 K": [0.0028, 0.028, 0.27, 2.3], "900 K": [0.002, 0.02, 0.2, 1.8]}, "conductivity_over_relaxation_time_by_axis_1e18_per_ohm_m_s": {"best conducting": {"300 K": [0.014, 0.13, 1.3, 8.6], "600 K": [0.0069, 0.069, 0.68, 5.6], "900 K": [0.005, 0.05, 0.49, 4.4]}, "second": {"300 K": [0.0021, 0.021, 0.21, 1.8], "600 K": [0.0014, 0.014, 0.13, 1.2], "900 K": [0.001, 0.01, 0.1, 0.92]}, "third": {"300 K": [6.8e-05, 0.00067, 0.0065, 0.055], "600 K": [5.3e-05, 0.00053, 0.0053, 0.051], "900 K": [6.1e-05, 0.00061, 0.0061, 0.062]}}, "fermi_level_below_the_valence_band_top_eV": {"300 K": [-0.16, -0.1, -0.04, 0.03], "600 K": [-0.38, -0.26, -0.14, -0.01], "900 K": [-0.61, -0.43, -0.25, -0.06]}, "conductivity_mass_in_electron_masses": {"300 K": [5.4, 5.4, 5.6, 8.1], "600 K": [10, 10, 10, 12], "900 K": [14, 14, 14, 16]}, "seebeck_mass_in_electron_masses": {"300 K": [4.5, 4.5, 4.4, 3.6], "600 K": [3.9, 3.9, 3.9, 3.7], "900 K": [3.6, 3.6, 3.6, 3.5]}, "highest_power_factor_over_relaxation_time_1e10_W_per_m_K2_s": {"300 K": 5.4, "600 K": 6.7, "900 K": 8.0}, "doping_at_that_power_factor_per_cm3": {"300 K": 3e+20, "600 K": 8e+20, "900 K": 1e+21}, "seebeck_coefficient_at_that_power_factor_microvolt_per_K": {"300 K": 194, "600 K": 189, "900 K": 211}, "gap_of_these_bands_eV": 4.12}, "ground_state": {"method": "r²SCAN", "program": "dft", "energy_above_hull_meV_per_atom": 10, "magnetic_order": "none"}, "notes_on_the_results": {"notes": ["The holes are so heavy that they may hop rather than move in bands, which the calculation assumes.", "The bands have a gap of 4.12 eV, against a gap of 4.12 eV without spin–orbit coupling.", "Within 0.3 eV of their top, the valence bands have maxima at Γ (one valley), at the zone-boundary point k = (0, 0.5, 0) (one valley, 0.03 eV lower), at the zone-boundary point k = (0.5, 0, 0) (one valley, 0.04 eV lower), at a point near k = (0.25, 0.1, 0.03) (2 valleys, 0.09 eV lower) and further off at other points. Here k is in the reciprocal axes of the conventional cell. Valleys with a barrier of under 15 meV between them count as one. Where two bands cross, the interpolation can make the crossing look like a valley.", "The sums count the calculated bands' states within 1.2 eV of the band edges, with BoltzTraP2's limit on the Fermi function's argument (fd._FD_XMAX) set to 60. For the second set, our script finds the mean squared velocity at each energy in bins of 0.005 meV, on up to eight randomly shifted k-meshes.", "BoltzTraP2 interpolated the bands from 578 k-points that symmetry leaves distinct, and misses further points near the edges by about 1 meV. The crystal's lattice planes lie up to 10.9 Å apart, so each k-point near a band edge was put on a line of 12 across the zone, at right angles to those planes. As a check, the sums were repeated with lines of half as many, and with a Fourier series that is smoother from one line to the next, each time with other random shifts. That changes the given tables of Seebeck coefficients and conductivities by 4% or less, with a coefficient's size taken as at least 86 μV/K and at most 500.", "The values without an axis are for grains of all orientations side by side. In so low a symmetry the axes are the conductivity's principal ones, which are found anew at each doping and temperature. It can conduct under 5% as well along the third as it does at best, so the coefficient there is of little use.", "The highest power factor is sought among the dopings of 10¹⁷ to 10²¹ per cm³ that give the coefficient the carriers' own sign, and leave the Fermi level within 0.5 eV of the gap. At 900 K it is still rising at one of those limits."]}, "run_times": {"this_property": ["r²SCAN+SOC single point with band energies, 7 runs (38 atoms, 18 k-points): from 1.7 min (bands at 46 k-points) to 11 min (bands at 123 k-points) on 16 vCPUs, summing to 39 min.", "BoltzTraP2, band interpolation and Boltzmann transport, 3 runs (38 atoms, 25 bands): from 33 s (401 irreducible k-points) to 37 s (578 irreducible k-points) on 4 vCPUs (Intel Xeon), summing to 1.8 min.", "BoltzTraP2, band interpolation and search for valleys (38 atoms, 25 bands, 216 irreducible k-points): 3 s on 4 vCPUs (AMD EPYC).", "Together these used 10 vCPU-hours."]}}